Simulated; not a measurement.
{"formula": "Y3PdAl3Ge2", "space_group": "P-62m", "property": "plasma frequency and Fermi velocity", "method": {"name": "r²SCAN", "program": "The DFT code and BoltzTraP2 26.3.1", "known_error": "In our tests on 28 metals, its plasma frequencies missed the measured ones by 13% in the median and were mostly too high, most of all in the magnets Fe and FeSn, at 1.7 and 2.6 times the measured."}, "notes": ["BoltzTraP2 interpolated the bands from 126 irreducible k-points. The sums over the Fermi surface are at 300 K, without spin–orbit coupling. The plasma frequency is Drude's, unscreened. All electrons are taken to have one mean free path λ, which isn't calculated. Correlations that make electrons heavier are left out."], "structure": {"cell": {"a": 6.967, "c": 4.248}, "sites": [["Y", "3f", 0.4146, 0, 0], ["Pd", "1a", 0, 0, 0], ["Al", "3g", 0.7683, 0, 0.5], ["Ge", "2d", "1/3", "2/3", 0.5]], "relaxed_in": "r²SCAN", "starting_structure": "a calculated one from the Open Quantum Materials Database"}, "values": {"plasma_frequency_eV": 3.03, "rms_fermi_velocity_1e5_m_per_s": 4.45, "resistivity_times_mean_free_path_1e-16_ohm_m2": 25.3, "lowest_plasma_frequency_eV": 2.67, "highest_plasma_frequency_eV": 3.19, "resistivity_times_mean_free_path_along_best_axis_1e-16_ohm_m2": 22.7, "resistivity_times_mean_free_path_along_worst_axis_1e-16_ohm_m2": 32.7}, "ground_state": {"method": "r²SCAN", "program": "dft", "energy_above_hull_meV_per_atom": 0, "magnetic_order": "none"}, "notes_on_the_results": {"notes": ["The plasma frequency is 3.19 eV in the ab plane and 2.67 along c, with a root mean square of 3.03. On their own k-mesh, these sums have 0.35 states per eV and atom at the Fermi level.", "The resistivity times λ is 22.7 × 10⁻¹⁶ Ω m² in the ab plane and 32.7 along c, with a harmonic mean of 25.3."]}, "run_times": {"this_property": ["r²SCAN single point with band energies (9 atoms, 324 k-points, bands at 48 k-points): 17 s on 4 vCPUs (AMD EPYC).", "r²SCAN single point with band energies, 2 runs (9 atoms, 324 k-points): 10 s (bands at 126 k-points) and 12 s (bands at 320 k-points) on 16 vCPUs (AMD EPYC).", "BoltzTraP2, band interpolation and Boltzmann transport, 2 runs (9 atoms, 5 bands): 4 s (48 irreducible k-points) and 4 s (126 irreducible k-points) on 4 vCPUs (AMD EPYC).", "Together these used 7.5 vCPU-minutes."]}}